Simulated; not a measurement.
{"formula": "Cr3S4", "space_group": "C2/m", "property": "band gap", "method": {"name": "HSE06, without phonons or spin–orbit coupling", "program": "dft", "known_error": "In our tests on 44 magnetic insulators of 3d metals, HSE06 missed the measured gap, mostly an edge of absorption, by 0.7 eV on average, and was usually too wide."}, "notes": ["Whether the gap is direct is judged in the zone of the magnetic cell, which is twice as large as the crystal's primitive cell and folds its bands.", "HSE06 can open a false gap in a magnetic chalcogenide, pnictide or intermetallic compound of V, Cr, Fe, Co or Ni that is really a metal, or make a real gap far too wide: in one of our tests three times the measured one.", "The remaining notes are on the crystal's structure and ground state.", "Without a U, r²SCAN can turn an insulating sulfide or selenide with moments into a metal, as r²SCAN did GaV₄S₈ in our tests, though most such metals had no gap in HSE06 either.", "r²SCAN can give a metal moments that are too large, or that the real one lacks, and can choose the wrong order.", "r²SCAN's large moments on Cr made several metals' volumes over 5% too large in our tests."], "caution": "The crystal's structure or ground state is in some doubt; see the notes after the results.", "values": {"band_gap_eV": 0.15, "gap_type": "indirect", "least_direct_gap_eV": 0.69}, "structure": {"cell": {"a": 12.665, "b": 3.47, "c": 5.966, "beta": 116.75}, "sites": [["Cr", "2a", 0, 0, 0], ["Cr", "4i", 0.2588, 0, 0.2794], ["S", "4i", 0.1242, 0, 0.4558], ["S", "4i", 0.3628, 0, 0.0196]], "relaxed_in": "r²SCAN", "starting_structure": "a calculated one from the Materials Project"}, "ground_state": {"method": "r²SCAN", "program": "dft", "energy_above_hull_meV_per_atom": 0, "band_gap_eV": 0.0, "magnetic_order": "antiferromagnetic"}, "notes_on_the_results": {"notes": ["The remaining notes are on the crystal's structure and ground state.", "Against the structure on which the magnetic orders were first compared, the lowest one's relaxation strains the crystal by up to 1.9% and shifts atoms by up to 0.07 Å."]}, "run_times": {"this_property": ["HSE06 single point with band energies, 3 runs (14 atoms, 100 k-points, spin-polarised): from 18 min (bands at 7 k-points) to 25 min (bands at 11 k-points) on 16 vCPUs, summing to 63 min.", "HSE06 single point with band energies (14 atoms, 100 k-points, bands at 7 k-points, spin-polarised): 5.2 min on 32 vCPUs (Intel Xeon).", "PBEsol+U single point, 6 runs (14 atoms, 24 k-points, spin-polarised): 28 to 67 s each on 4 vCPUs (Intel Xeon), summing to 4.2 min.", "PBEsol+U search for the lowest filling of the orbitals (14 atoms, 24 k-points, spin-polarised, light settings): 5.3 min on 4 vCPUs (Intel Xeon).", "Together these used 20 vCPU-hours."]}}